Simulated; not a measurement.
{"formula": "TiO2", "space_group": "I4_1/amd", "property": "a dopant's or impurity's charge states, levels and formation energy", "of": {"defect": "Ta on Ti's site"}, "series": ["Guests on Ti's site in TiO2 (I4_1/amd)", "Ta on Ti's site in different crystals"], "results": {"r²SCAN": {"method": {"name": "r²SCAN supercell at one k-point, searched from several starting structures in PBEsol, corrected for its size, and set against HSE06's band edges, with the energies of the states that are stable or nearly so from a larger supercell of 144 atoms", "program": "VASP 6.6.1 for the supercells and the alignment of the band edges, and our DFT code for the host's permittivities, gap in HSE06 and competing phases, with our own scripts for the search, the relaxations and the size correction", "known_error": "As it's run here, against 33 measured levels of 4d and 5d metals on a site (21 in Si or Ge), this method was 0.18 eV off on average, or 14% of the gap (35% at worst), and mostly too high, where guessing mid-gap is 26% off. Any that it didn't find in the gap (5) count as at its edge. That passed our mark. As it's run here, 16 levels of single donors were 0.12 eV from measured ones on average, or 39% of their mean depth. It gave no value for 4 more, which may be the harder ones. The tests of the method as it's run here weren't blind: the calculation, and our rules for which values count, were refined after results on those cases had been seen, though nothing was fitted to them. With earlier builds and no larger supercell, a blind test missed our pass mark on 20 donors, whose depths were 0.15 eV from measured ones on average (75% of the mean depth). Formation energies were checked only for 8 interstitial 3d metals in Si, and were 0.43 eV (16%) from measured ones on average, and mostly too low.", "formation_energies": "They are VASP's, all lowered by 0.04 eV, which is our DFT code's difference from it on single points at a charge of +1, each with its own elements. That is because VASP's PAW files here are lighter."}, "values": {"host_band_gap_in_HSE06_eV": 3.63, "stable_charges": [1, 0], "further_charges_may_be_stable": true, "transition_levels": [{"charges": "+1/0", "rests_on": "a hydrogen-like model with r²SCAN's band mass", "above_valence_band_eV": 3.63, "below_conduction_band_eV": 0.0, "kind": "shallow donor"}], "formation_energy_with_fermi_level_at_valence_band_top_eV": {"+1": -3.79, "0": -0.16}, "formation_energy_with_fermi_level_in_mid_gap_eV": -1.97, "growth_for_these_energies": {"favours_the_defect": "most", "chemical_potentials_from_elements_at_0_K_eV": {"Ta": -1.01, "Ti": -2.02}, "in_equilibrium_with": ["solid Ti₂TaO₆ (structure by analogy)"]}}, "bader_charges": {"method": "Bader's partition of r²SCAN's density in our DFT code, on VASP's structures and spins, in units of e. They are usually much smaller than formal charges.", "by_the_cell's_charge": {"+1": {"guest": 3.06, "atom_that_it_replaces": 2.37, "nearest_neighbours": [{"element": "O", "count": 6, "mean_charge": -1.23, "in_the_perfect_crystal": -1.19}]}}}, "second_code": {"method": "Our DFT code repeated the stable states in r²SCAN as single points on VASP's structures and spins, with its own PAW files and its own energies of the elements. It then searched each for a lower electronic state, with the spin free and the atoms held. The structures, the band edges, any change in a larger supercell and any hydrogen-like estimate are taken from the first calculation, so those aren't checked.", "formation_energy_from_the_elements_in_mid_gap": {"VASP_eV": -0.92, "dft_eV": -0.96, "difference_as_percent": -4.1}, "search_by_charge": {"+1": "It found no state more than 0.05 eV lower."}}}, "HSE06": {"method": {"name": "HSE06 supercell at one k-point, with the atoms relaxed from where r²SCAN left them after a search in PBEsol, and corrected for its size, with r²SCAN's changes of energy in a larger supercell of 144 atoms", "program": "Our DFT code, after the semilocal runs in VASP 6.6.1, with our own scripts for the search, the relaxations and the size correction", "known_error": "As it's run here, against 33 measured levels of 4d and 5d metals on a site (21 in Si or Ge), this method was 0.12 eV off on average, or 10% of the gap (32% at worst), and mostly too high, where guessing mid-gap is 26% off. Any that it didn't find in the gap (6) count as at its edge. That passed our mark. As it's run here, 19 levels of single donors were 0.10 eV from measured ones on average, or 32% of their mean depth. It gave no value for 1 more, which may be the harder ones. The tests of the method as it's run here weren't blind: the calculation, and our rules for which values count, were refined after results on those cases had been seen, though nothing was fitted to them. With an earlier build of VASP, no larger supercell and the atoms held, a blind test missed our pass mark on 20 donors, whose depths were 0.13 eV from measured ones on average (59% of the mean depth)."}, "values": {"host_band_gap_eV": 3.67, "stable_charges": [1, 0], "further_charges_may_be_stable": true, "transition_levels": [{"charges": "+1/0", "rests_on": "a hydrogen-like model with r²SCAN's band mass", "above_valence_band_eV": 3.67, "below_conduction_band_eV": 0.0, "kind": "shallow donor"}]}}, "DD-RSH-CAM": {"method": {"name": "DD-RSH-CAM supercell at one k-point, with the atoms relaxed from where r²SCAN left them after a search in PBEsol, and corrected for its size, with r²SCAN's changes of energy in a larger supercell of 144 atoms", "program": "Our DFT code, after the semilocal runs in VASP 6.6.1, with our own scripts for the search, the relaxations and the size correction", "known_error": "As it's run here, against 31 measured levels of 4d and 5d metals on a site (21 in Si or Ge), this method was 0.17 eV off on average, or 13% of the gap (32% at worst), and mostly too high, where guessing mid-gap is 25% off. Any that it didn't find in the gap (6) count as at its edge. That passed our mark. It gave no value for 2 more. As it's run here, 20 levels of single donors were 0.15 eV from measured ones on average, or 50% of their mean depth, and mostly too deep. The tests of the method as it's run here weren't blind: the calculation, and our rules for which values count, were refined after results on those cases had been seen, though nothing was fitted to them. With an earlier build of VASP, no larger supercell and the atoms held, a blind test missed our pass mark on 17 donors, whose depths were 0.19 eV from measured ones on average (79% of the mean depth)."}, "values": {"host_band_gap_eV": 4.66, "stable_charges": [1, 0], "further_charges_may_be_stable": true, "transition_levels": [{"charges": "+1/0", "rests_on": "a hydrogen-like model with r²SCAN's band mass", "above_valence_band_eV": 4.66, "below_conduction_band_eV": 0.0, "kind": "shallow donor"}]}}}, "agreement": "The functionals r²SCAN, HSE06 and DD-RSH-CAM agree that this defect can turn positive (a donor level), and that it is stable at a charge of +1 and 0. A level counts here however deep it is, and needn't dope the crystal. Further charges may be stable in each. The one level that can be compared is (+1/0): r²SCAN, HSE06 and DD-RSH-CAM make it shallow by the same hydrogen-like model, and differ by under 1% of the gap. These results aren't independent: the hybrids start from r²SCAN's structures and spins, or from each other's, and try no other charge, and r²SCAN takes HSE06's band edges.", "formation_energy_from_the_elements_in_mid_gap": {"about": "The guest comes from its element at 0 K, and any atom that it replaces returns to its own, so no compound limits their chemical potentials. The Fermi level is in the middle of HSE06's gap, and each method has its own lowest charge there. The elements have r²SCAN's structures and magnetic orders in each method, but for weak moments and moves worth under 0.05 eV, and any change that r²SCAN found in a larger supercell is added in each. Unless it's noted otherwise, the r²SCAN and rev-vdW-DF2 values are VASP's, shifted by our DFT code's difference from it on single points in r²SCAN. The HSE06 value comes from the same code and supercells as its levels, with no dispersion forces. The rev-vdW-DF2 value comes from single points in VASP on r²SCAN's structures and spins, at each charge within 0.5 eV of the lowest in r²SCAN. HSE06's and rev-vdW-DF2's formation energies haven't been checked against measurements. HSE06's value rests on elemental Ta and Ti, and a hybrid is poorly suited to a metal with partly filled d bands.", "r²SCAN": {"program": "VASP, shifted towards our DFT code", "charge": 1, "energy_eV": -0.96}, "HSE06": {"program": "our DFT code", "charge": 1, "energy_eV": -1.05, "by_charge_with_fermi_level_at_valence_band_top_eV": {"+1": -2.89}}, "rev-vdW-DF2": {"program": "VASP, shifted towards our DFT code", "charge": 1, "energy_eV": -0.79}, "agreement": {"on_the_sign": "they agree", "spread_eV": 0.26, "spread_as_percent_of_the_mean_size": 28}}, "explaining_quantities": {"about": "These are for the first supercell, and the charges that came out stable, except those whose energy is only an estimate. Each functional relaxes from the last one's structure, and stops once it's predicted to gain under 8 meV more (16 in r²SCAN, after its first step), so distances may be a few hundredths of an Å off its own minimum, or still the last one's. One k-point can split bonds that should be equal, by as much as 6% for a soft centre in a narrow gap, and so a splitting of that size doesn't show a real distortion. A guest's move off its site may be false too. Orbitals are Kohn–Sham ones at the supercell's one k-point, which misses the band edges, and count from that functional's own valence-band top with no correction for the cell's charge, so they aren't transition levels. The nearest atoms needn't all be bonded.", "host_band_edges_on_r²SCAN's_structure_with_the_mean_potentials_aligned": {"r²SCAN": {"valence_band_top_eV": 0.0, "conduction_band_bottom_eV": 2.51}, "HSE06": {"valence_band_top_eV": -0.63, "conduction_band_bottom_eV": 3.0}}, "host_static_permittivity_in_r²SCAN_principal_values": [27.2, 58.1, 58.1], "r²SCAN": {"moments_and_shares": "within VASP's atomic spheres", "nearest_atoms_of_the_replaced_atom_Å": {"O": [1.93, 1.93, 1.93, 1.93, 1.99, 1.99]}, "by_charge": {"+1": {"no_atom_moved_in_this_functional": true, "nearest_atoms_Å": {"O": [1.95, 1.95, 1.95, 1.95, 2.01, 2.02]}, "guest_off_its_site_Å": 0.0, "largest_move_of_a_host_atom_Å": 0.07, "the_cell's_moment_μB": 0, "highest_filled_orbital": {"eV": -0.12, "percent_on_the_guest": 0}, "lowest_empty_orbital": {"eV": 2.94, "percent_on_the_guest": 0}}}}, "HSE06": {"moments_and_shares": "Hirshfeld's and Voronoi's, in our DFT code", "nearest_atoms_of_the_replaced_atom_Å": {"O": [1.94, 1.94, 1.93, 1.93, 1.98, 1.98]}, "by_charge": {"+1": {"nearest_atoms_Å": {"O": [1.95, 1.95, 1.95, 1.95, 2.0, 2.01]}, "guest_off_its_site_Å": 0.0, "largest_move_of_a_host_atom_Å": 0.07, "the_cell's_moment_μB": 0, "highest_filled_orbital": {"eV": -0.13, "percent_on_the_guest": 0}, "lowest_empty_orbital": {"eV": 4.14, "percent_on_the_guest": 0}}}}, "DD-RSH-CAM": {"moments_and_shares": "Hirshfeld's and Voronoi's, in our DFT code", "nearest_atoms_of_the_replaced_atom_Å": {"O": [1.94, 1.94, 1.94, 1.94, 1.96, 1.96]}, "by_charge": {"+1": {"nearest_atoms_Å": {"O": [1.95, 1.95, 1.95, 1.95, 2.0, 2.0]}, "guest_off_its_site_Å": 0.0, "largest_move_of_a_host_atom_Å": 0.07, "the_cell's_moment_μB": 0, "highest_filled_orbital": {"eV": -0.12, "percent_on_the_guest": 0}, "lowest_empty_orbital": {"eV": 5.12, "percent_on_the_guest": 1}}}}}, "structure": {"host": {"relaxed_in": "r²SCAN", "relaxed_by": "our DFT code", "origin_choice": 2, "cell": {"a": 3.778, "c": 9.58}, "sites": [["Ti", "4a", 0, 0.75, 0.125], ["O", "8e", 0, 0.25, 0.0823]], "starting_structure": "a measured one from the Crystallography Open Database"}, "defect_in_r²SCAN": {"supercell_vectors_Å": [[0.0, 0.0, 9.58], [-7.555, 7.555, 0.0], [-9.444, -1.889, 4.79]], "the_16_nearest_atoms_from_the_guest_by_charge_Å": {"+1": [["O", -0.01, 1.91, -0.42], ["O", 1.91, 0.0, 0.42], ["O", -1.91, 0.0, 0.43], ["O", 0.0, -1.91, -0.42], ["O", 0.01, 0.0, -2.01], ["O", 0.0, -0.01, 2.02], ["Ti", -0.01, 1.93, -2.44], ["Ti", 1.93, -0.02, 2.45], ["Ti", -1.93, 0.0, 2.45], ["Ti", 0.01, -1.94, -2.44], ["Ti", -0.01, 3.82, 0.01], ["Ti", 3.82, -0.01, 0.0], ["Ti", -3.82, 0.01, 0.0], ["Ti", 0.01, -3.82, 0.01], ["O", 1.89, 1.88, -2.81], ["O", -1.89, 1.88, -2.8]]}}}, "notes": {"on all the methods": ["Charges from +1 to −1 were calculated, in a supercell of 72 atoms whose images lie 9.6 Å apart. There, at one mean-value k-point, away from Γ, VASP relaxed 14 defect structures with PBEsol, and then, with r²SCAN, the best at each charge that the defect held. A relaxation stops, often at its first step in the second functional, once it is predicted to gain under 4 meV more in the first or 8 meV in the second (16 after its first step), and that gain is counted. One that runs out of steps may have up to 50 meV left. The size correction (after Kumagai and Oba) uses a static permittivity of 27 to 58 by axis. Of the structures in PBEsol, 4 began from random distortions, at a charge of +1. Where PBEsol left other forms near the best there, the lowest few were relaxed in r²SCAN too. That stage found no clearly lower state that is counted.", "Only the nearest neighbours are listed, so longer bonds may be left out.", "Every value leaves out spin–orbit coupling, which in r²SCAN hardly changes the host's gap. It is strong in the 5d shell of Ta, so any level or spin that involves that shell is less sure.", "The host was relaxed with its symmetry kept. On a coarser k-mesh that both codes took, VASP's gap with the supercell's PAW files differs from our DFT code's in HSE06 by −0.082 eV (−2.3%), and in DD-RSH-CAM by −0.095 eV (−2.1%). The conduction-band bottom is set by our DFT code's gap, so depths below it from VASP's cells would change by as much against VASP's own.", "DD-RSH-CAM's share of exact exchange comes from the electronic permittivity in r²SCAN, and wasn't made self-consistent. Fitted to the screening in the random-phase approximation on r²SCAN's bands, its inverse range is 1.39 Å⁻¹.", "The search can still miss a lower structure. In 91 settled defects of a random sample, twelve further random starting structures at each charge that they held lowered the least energy at some Fermi level by over 0.1 eV in 11, in r²SCAN's first supercell. The median of those falls was 0.4 eV (17% of the gap), and the largest 1.9 eV. Counting unstable charges too, 27 of 424 states fell by over 0.1 eV. This record's values include no such further random structures.", "To scale any error here, 0.1 eV is 2.8% of this crystal's gap in HSE06. The tests and other runs of ours that the methods' notes cite mostly used earlier builds of the programs."], "on r²SCAN": ["Its formation energy is below zero at every Fermi level, so either the crystal takes up this defect in bulk, or a competing phase that would limit it isn't listed.", "Aligned by the mean electrostatic potential, HSE06's valence-band top lies 0.63 eV below r²SCAN's, and its conduction-band bottom 0.49 eV above r²SCAN's, whose gap is 2.51 eV with the supercell's settings. Unless it is said below, a deep level stays put while those edges move, so its depth changes by that edge's shift.", "With r²SCAN, VASP also relaxed the states that are stable or nearly so in a larger supercell, of 144 atoms whose images lie 12.2 Å apart, and corrected them likewise. That changed their energies by 0.00 eV at +1. The results include those changes, while the structures are the first cell's. Any other charge takes the change of the nearest one that was repeated. Counting from the valence-band top, the first cell alone gave (+1/0) shallow, under 0.01 eV from the conduction-band bottom by a hydrogen-like model.", "The level (+1/0) is shallow: no deeper state of its electron was found by a search that began in PBEsol, and a hydrogen-like model with a calculated band mass of 0.63 free-electron masses binds it by under 0.01 eV.", "At a charge of +1, it has 6 O at 1.95 to 2.02 Å, where Ti had 6 O at 1.93 to 1.99 Å.", "Where Ta has a partly filled d or f shell, its levels are less sure, since r²SCAN misplaces such a shell. At a charge of −1 the extra electrons spread widely from each of the search's usual starting structures that settled in PBEsol, whose conduction band lies too low. So four distorted starting structures were relaxed again at a k-point where that band lies 0.21 eV higher. None gave a settled structure with those electrons localised in the gap. A DX centre isn't ruled out.", "O₂ is taken as no richer than at 1000 K and 1 bar, and all else is at 0 K.", "In such a compound of Ti, HSE06's gap may be too wide as well as too narrow, and the levels' depths err with it. The edges' error also passes into the formation energies of charged states, and of those with a shallow or localised carrier.", "The chemical potentials rest on energies at 0 K in r²SCAN, by our DFT code, of the elements, the host and any competing phases, each relaxed within its symmetry and searched for lower magnetic states in small cells. Those phases were picked from lists of known and predicted crystals by earlier calculations and learned potentials' estimates, so one may have been missed. Unmeasured cells that seem to be only the host with a little of the guest weren't counted.", "The formation energy depends only on the difference between the two chemical potentials, and other pairs may give the same.", "The potentials depend on a compound of which our lists have no measured structure. If it isn't really so stable, the defect would usually cost less."], "on HSE06": ["Our DFT code then relaxed the perfect cell and two of the defect's structures in HSE06, on the same lattice. The perfect cell's atoms moved by up to 0.01 Å, which gained 0.06 eV, and the defect's structures were given the same moves beforehand. The valence-band top and the gap of 3.67 eV are HSE06's by our DFT code for the crystal's own cell, whose atoms were relaxed likewise, but on a k-mesh and with its symmetry kept. That widened the gap by 0.04 eV.", "At each structure's end our DFT code searched for a lower electronic state, with the net spin free. The atoms were held in that search, so it can miss a state that is lower only once they have moved. For the states that count it found none more than 0.03 eV lower.", "With r²SCAN, VASP also relaxed the states that are stable or nearly so in a larger supercell, of 144 atoms whose images lie 12.2 Å apart, and corrected them likewise. That changed their energies by 0.00 eV at +1. HSE06 wasn't run in that cell, and its energies at those charges are given the same changes. Any other charge takes the change of the nearest one that was repeated.", "As the Fermi level rises through the gap, the defect's charge goes from +1 to 0. (+1/0) is shallow: no deeper state of its electron was found, and a hydrogen-like model with a calculated band mass of 0.63 free-electron masses binds it by under 0.01 eV. No negative state was found to be stable in the gap.", "Counting from the valence-band top, the study from r²SCAN's energies, in HSE06's gap of 3.63 eV on r²SCAN's structure, has (+1/0) shallow, under 0.01 eV from the conduction-band bottom by a hydrogen-like model.", "At a charge of +1, it has 6 O at 1.95 to 2.01 Å, where Ti had 6 O at 1.94 to 1.97 Å.", "In HSE06 some of the charge is in a band at a charge of 0, so that state is left out.", "The defect's own relaxation in HSE06 gained 0.00 eV at +1.", "Where Ta has a partly filled d or f shell, its levels are less sure, since its starting structures and spins come from semilocal functionals, and a hybrid too can misplace such a shell. At a charge of −1 the extra electrons spread widely from each of the search's usual starting structures that settled in PBEsol, whose conduction band lies too low. So four distorted starting structures were relaxed again at a k-point where that band lies 0.21 eV higher. None gave a settled structure with those electrons localised in the gap. A DX centre isn't ruled out.", "These further numbers aren't settled. A state at a charge of 0 isn't counted, since some of the charge is in a band. If it is counted, then by HSE06's own states, at +1 and 0, (+1/0) lies 0.26 eV inside the conduction band. The energy of so spread an electron depends on the cell. At its one k-point, the perfect crystal's lowest empty level lies 0.46 eV above the conduction-band bottom, and the electron gains up to 0.16 eV by exchange with itself.", "A shallow level's depth isn't the hybrid's own, since the model takes the mass and permittivity that the study in r²SCAN used. In such a compound of Ti, HSE06's gap may be too wide as well as too narrow, and the levels' depths err with it."], "on DD-RSH-CAM": ["Our DFT code then relaxed the perfect cell and two of the defect's structures in DD-RSH-CAM, on the same lattice. The perfect cell's atoms moved by up to 0.02 Å, which gained 0.19 eV, and the defect's structures were given the same moves beforehand. The valence-band top and the gap of 4.66 eV are DD-RSH-CAM's by our DFT code for the crystal's own cell, whose atoms were relaxed likewise, but on a k-mesh and with its symmetry kept. That widened the gap by 0.09 eV. DD-RSH-CAM's share of exact exchange falls from 100% at short range to 17% at long range, which is the inverse of the crystal's electronic permittivity, and is half way between at 0.3 Å. Where a band edge is made of d levels whose shell isn't full, DD-RSH-CAM's gap can be far too wide: by 1 to 3 eV in the monoxides from MnO to NiO (Liu et al., 2020, J. Phys.: Condens. Matter 32, 015502). In our tests it is 0.7 eV too wide in TiO₂, whose shell is empty, and in LiCoO₂, whose cobalt has no moment, it is 6.5 eV where HSE06 gives 4.2.", "At each structure's end our DFT code searched for a lower electronic state, with the net spin free. The atoms were held in that search, so it can miss a state that is lower only once they have moved. For the states that count it found none more than 0.03 eV lower.", "With r²SCAN, VASP also relaxed the states that are stable or nearly so in a larger supercell, of 144 atoms whose images lie 12.2 Å apart, and corrected them likewise. That changed their energies by 0.00 eV at +1. DD-RSH-CAM wasn't run in that cell, and its energies at those charges are given the same changes. Any other charge takes the change of the nearest one that was repeated.", "As the Fermi level rises through the gap, the defect's charge goes from +1 to 0. (+1/0) is shallow: no deeper state of its electron was found, and a hydrogen-like model with a calculated band mass of 0.63 free-electron masses binds it by under 0.01 eV. No negative state was found to be stable in the gap.", "Counting from the valence-band top, the study from r²SCAN's energies, in HSE06's gap of 3.6 eV, has (+1/0) shallow, under 0.01 eV from the conduction-band bottom by a hydrogen-like model.", "At a charge of +1, it has 6 O at 1.95 to 2.00 Å, where Ti had 6 O at 1.94 to 1.96 Å.", "In DD-RSH-CAM some of the charge is in a band at a charge of 0, so that state is left out.", "The defect's own relaxation in DD-RSH-CAM gained 0.01 eV at +1.", "Where Ta has a partly filled d or f shell, its levels are less sure, since its starting structures and spins come from semilocal functionals, and a hybrid too can misplace such a shell. At a charge of −1 the extra electrons spread widely from each of the search's usual starting structures that settled in PBEsol, whose conduction band lies too low. So four distorted starting structures were relaxed again at a k-point where that band lies 0.21 eV higher. None gave a settled structure with those electrons localised in the gap. A DX centre isn't ruled out.", "These further numbers aren't settled. A state at a charge of 0 isn't counted, since some of the charge is in a band. If it is counted, then by DD-RSH-CAM's own states, at +1 and 0, (+1/0) lies 0.05 eV inside the conduction band. The energy of so spread an electron depends on the cell. At its one k-point, the perfect crystal's lowest empty level lies 0.45 eV above the conduction-band bottom, and the electron gains up to 0.32 eV by exchange with itself.", "A shallow level's depth isn't the hybrid's own, since the model takes the mass and permittivity that the study in r²SCAN used."]}, "run_times": ["HSE06 single point, with a search for lower states, in our DFT code (72 atoms): 349 s on 8 vCPUs (AMD EPYC).", "HSE06 relaxation, with a search for lower states, in our DFT code (72 atoms): 170 s on 8 vCPUs (AMD EPYC).", "HSE06 band edges of the host in our DFT code (6 atoms): 8 s on 16 vCPUs (AMD EPYC).", "HSE06 relaxation of the host's own cell in our DFT code (6 atoms): 70 s on 8 vCPUs (Intel Xeon).", "HSE06 band edges of the host in our DFT code (6 atoms): 18 s on 8 vCPUs (AMD EPYC).", "HSE06 relaxation, with a search for lower states, in our DFT code, 2 runs (72 atoms): 15 to 32 s each on one H200.", "DD-RSH-CAM single point, with a search for lower states, in our DFT code (72 atoms): 396 s on 8 vCPUs (AMD EPYC).", "DD-RSH-CAM relaxation, with a search for lower states, in our DFT code (72 atoms): 197 s on 8 vCPUs (AMD EPYC).", "DD-RSH-CAM band edges of the host in our DFT code (6 atoms): 13 s on 16 vCPUs (AMD EPYC).", "DD-RSH-CAM relaxation of the host's own cell in our DFT code (6 atoms): 35 s on 8 vCPUs (AMD EPYC).", "DD-RSH-CAM band edges of the host in our DFT code (6 atoms): 32 s on 8 vCPUs (AMD EPYC).", "DD-RSH-CAM relaxation, with a search for lower states, in our DFT code, 2 runs (72 atoms): 29 to 43 s each on one H200.", "HSE06 single point of a reference in our DFT code, 2 runs (1 to 2 atoms): 27 to 37 s each on 8 vCPUs (AMD EPYC).", "r²SCAN single point, with a search for lower states, in our DFT code, 2 runs (72 atoms): 30 to 41 s each on 8 vCPUs (AMD EPYC).", "r²SCAN single point of a reference in our DFT code, 2 runs (1 to 2 atoms): 4 to 6 s each on 8 vCPUs (AMD EPYC)."]}